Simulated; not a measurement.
{"material": "SrZr₀.₅Sn₀.₅O₃/SrZr₀.₇₅Sn₀.₂₅O₃ on SrZr₀.₅Sn₀.₅O₃(001)", "family": "junctions of perovskite oxides", "design": {"substrate": "SrZr0.5Sn0.5O3", "face": "001", "first": "SrZr0.5Sn0.5O3", "second": "SrZr0.75Sn0.25O3"}, "junction": "SrZr₀.₅Sn₀.₅O₃/SrZr₀.₇₅Sn₀.₂₅O₃ on SrZr₀.₅Sn₀.₅O₃(001)", "structure": "perovskite", "substrate": "SrZr₀.₅Sn₀.₅O₃", "face": "(001)", "method": {"program": "dft", "version": "0.2.0 for most permittivities and relaxations of superlattices", "settings": "PAW at 520 eV. Each layer is relaxed in r²SCAN as a strained bulk crystal. Its band edges are those of a dielectric-dependent hybrid, which is PBE0 with its share of exact exchange set once to the inverse of the layer's electronic permittivity in r²SCAN. r²SCAN adds the shifts from a finer k-mesh and from spin–orbit coupling. The potentials at the atoms of an r²SCAN superlattice line up the two layers, whose middles are held while the interfaces relax, and the barriers are the mean of its two interfaces'."}, "check_against_measurements": {"summary": "The barrier for holes was compared with five measured junctions (Schafranek et al., 2011; Treske et al., 2015; Baniecki et al., 2017; Kim et al., 2019; Hoffmann et al., 2026), which are too few for a verdict. Two of the five are photoemission values that their authors think 0.3 and 0.4 eV too small, and two more junctions were left out since laboratories disagree. Its mean error was 0.58 eV in a value, more than the measured values' mean size of 0.34 eV, and 0.43 eV in a change between two junctions, which beats predicting no change (0.73 eV) only through one of the five. Two barriers calculated as 1.1 eV were measured as 0.16 and 0.30 eV, and one calculated as −0.54 eV as 0.15 eV. HSE06, which hadn't been chosen beforehand, did better on the same five, with 0.37 eV in a value and 0.16 eV in a change. The barrier for electrons did worse than predicting no change, with a mean error of 1.2 eV on six junctions, whose values were derived from valence offsets and gaps, or from tunnelling fits that their authors call underestimates (Kim et al., 2017 and 2019; Cho et al., 2021). Alloys and the gaps are unchecked.", "properties": {"barrier for holes": {"bar": "missed, with too few cases, an error in a change of 0.43 eV, against a bar of 0.35 and 0.73 for predicting no change, and an error in a value of 0.58 eV, against a bar of 0.17", "least_change_taken_as_resolved": "0.75 eV"}}, "failed": {"barrier for electrons": "an error in a change of 0.83 eV, against a bar of 0.13 and 0.27 for predicting no change"}}, "warnings": "An alloy is one small ordered cell, the interfaces are undoped, and the atoms don't vibrate. Whether a layer could be grown, or would relax its strain, separate or take another structure, is untested. Each bulk layer keeps a centre of inversion, so a ferroelectric is calculated unpolarised. The superlattice's free planes can polarise. In five junctions with a titanate, barring their moves in the plane changed the r²SCAN line-up by up to 0.05 eV. Relaxed in the DFT code's r²SCAN, eleven alloys' lattice constants lay from 0.1% below to 0.8% above the interpolated ones, so an alloy's strains can be out by that much. Two B cations in equal amounts are in rock-salt order, whose gap may be far from a random alloy's. The layers share an AO plane at one interface and a BO₂ plane at the other, and the barriers are the mean of the two. Those planes leave no charge even where the cations' valences differ, so any electron gas is left out.", "definitions": "The barrier for electrons is the second layer's conduction edge less the first's, and that for holes is the first's valence edge less the second's. Of the four methods, the last is the result, and the only one that the check against measurements speaks of. The substrate only sets the lattice in the plane. Strain is positive under tension, against a lattice that in an alloy is interpolated linearly between calculated ones.", "barriers_from_the_first_layer_into_the_second_eV": {"r²SCAN": {"electrons": -0.301, "holes": -0.032}, "HSE06": {"electrons": -0.296, "holes": -0.055}, "dielectric-dependent hybrid": {"electrons": -0.32, "holes": -0.096}, "that hybrid with spin–orbit coupling": {"electrons": -0.326, "holes": -0.096}}, "calculated_alignment": "between straddling and staggered, as one barrier is under 0.1 eV", "layers": [{"material": "SrZr₀.₅Sn₀.₅O₃", "is_an_ordered_model_of_an_alloy": true, "strains_along_the_cell_vectors_in_the_plane_percent": [0.0, 0.0], "principal_strains_in_the_plane_percent": [0.0, 0.0], "strain_along_the_growth_percent": -0.05, "mean_bonds_A": {"Zr–O": 2.089, "Sn–O": 2.063}, "mean_B_O_B_angles_degrees": {"in the plane": 158.5, "across the plane": 158.0}, "electronic_permittivity_r2scan": 4.01, "share_of_exact_exchange": 0.249, "orbitals_of_the_edges_r2scan": {"valence": {"O 2p": 0.987}, "conduction": {"O 2s": 0.121, "O 2p": 0.113, "Zr 5s": 0.013, "Zr 4d": 0.431, "Sn 5s": 0.32}}, "gap_eV": {"r²SCAN": 4.879, "HSE06": 5.948, "dielectric-dependent hybrid": 6.7, "that hybrid with spin–orbit coupling": 6.703}, "structure_before_relaxing_A": {"symbols": ["O", "O", "O", "O", "O", "O", "O", "O", "O", "O", "O", "O", "Zr", "Sn", "Sn", "Zr", "Sr", "Sr", "Sr", "Sr"], "cell": [[5.768, 0.0, 0.0], [0.0, 5.768, 0.0], [0.0, 0.0, 8.157]], "positions": [[1.2978, 1.5862, -0.20393], [4.1818, 1.2978, 0.20393], [1.5862, 4.4702, -0.20393], [4.4702, 4.1818, 0.20393], [0.288394, 0.0, 2.03925], [2.595606, 2.884, 2.03925], [1.2978, 1.5862, 4.28243], [4.1818, 1.2978, 3.87457], [1.5862, 4.4702, 4.28243], [4.4702, 4.1818, 3.87457], [-0.288394, 0.0, 6.11775], [3.172394, 2.884, 6.11775], [0.0, 0.0, 0.0], [2.884, 2.884, 0.0], [0.0, 0.0, 4.0785], [2.884, 2.884, 4.0785], [2.884, 0.0, 2.03925], [0.0, 2.884, 2.03925], [2.884, 0.0, 6.11775], [0.0, 2.884, 6.11775]]}, "structure_after_relaxing_A": {"symbols": ["O", "O", "O", "O", "O", "O", "O", "O", "O", "O", "O", "O", "Zr", "Sn", "Sn", "Zr", "Sr", "Sr", "Sr", "Sr"], "cell": [[5.768, 0.0, 0.0], [0.0, 5.768, 0.0], [-0.006805, 0.0, 8.152846]], "positions": [[1.263969, 1.632465, 7.862575], [4.131867, 1.267643, 0.286147], [1.629328, 4.500357, 7.8667], [4.497226, 4.135535, 0.290272], [0.38661, 0.079028, 2.051877], [2.493987, 2.963028, 2.024547], [1.244465, 1.616357, 4.36257], [4.151371, 1.251535, 3.786151], [1.609824, 4.516465, 4.366695], [4.51673, 4.151643, 3.790277], [5.374585, -0.079028, 6.10097], [3.267208, 2.804972, 6.1283], [-0.0, -0.0, 0.0], [2.884, 2.884, -0.0], [-0.003402, -0.0, 4.076423], [2.880598, 2.884, 4.076423], [2.913039, -0.14629, 2.034009], [-0.032441, 2.73771, 2.042415], [2.848156, 0.14629, 6.118838], [0.025637, 3.03029, 6.110432]]}}, {"material": "SrZr₀.₇₅Sn₀.₂₅O₃", "is_an_ordered_model_of_an_alloy": true, "strains_along_the_cell_vectors_in_the_plane_percent": [-0.38, -0.38], "principal_strains_in_the_plane_percent": [-0.38, -0.38], "strain_along_the_growth_percent": 0.25, "mean_bonds_A": {"Zr–O": 2.092, "Sn–O": 2.067}, "mean_B_O_B_angles_degrees": {"in the plane": 156.7, "across the plane": 157.5}, "electronic_permittivity_r2scan": 4.13, "share_of_exact_exchange": 0.242, "orbitals_of_the_edges_r2scan": {"valence": {"O 2p": 0.99}, "conduction": {"O 2p": 0.023, "Zr 4d": 0.973}}, "gap_eV": {"r²SCAN": 4.547, "HSE06": 5.597, "dielectric-dependent hybrid": 6.284, "that hybrid with spin–orbit coupling": 6.281}, "structure_before_relaxing_A": {"symbols": ["O", "O", "O", "O", "O", "O", "O", "O", "O", "O", "O", "O", "Zr", "Zr", "Zr", "Sn", "Sr", "Sr", "Sr", "Sr"], "cell": [[5.768, 0.0, 0.0], [0.0, 5.768, 0.0], [0.0, 0.0, 8.206724]], "positions": [[1.2978, 1.5862, -0.205176], [4.1818, 1.2978, 0.205176], [1.5862, 4.4702, -0.205176], [4.4702, 4.1818, 0.205176], [0.28839, 0.0, 2.051681], [2.59561, 2.884, 2.051681], [1.2978, 1.5862, 4.308537], [4.1818, 1.2978, 3.898186], [1.5862, 4.4702, 4.308537], [4.4702, 4.1818, 3.898186], [-0.28839, 0.0, 6.155043], [3.17239, 2.884, 6.155043], [0.0, 0.0, 0.0], [2.884, 2.884, 0.0], [0.0, 0.0, 4.103362], [2.884, 2.884, 4.103362], [2.884, 0.0, 2.051681], [0.0, 2.884, 2.051681], [2.884, 0.0, 6.155043], [0.0, 2.884, 6.155043]]}, "structure_after_relaxing_A": {"symbols": ["O", "O", "O", "O", "O", "O", "O", "O", "O", "O", "O", "O", "Zr", "Zr", "Zr", "Sn", "Sr", "Sr", "Sr", "Sr"], "cell": [[5.768, 0.0, 0.0], [-0.0, 5.768, 0.0], [0.003098, 0.005177, 8.208661]], "positions": [[1.205579, 1.687996, 7.912147], [4.086229, 1.202652, 0.292525], [1.684869, 4.570525, 7.916136], [4.565519, 4.085181, 0.296514], [0.399966, 0.095861, 2.055332], [2.486975, 2.971057, 2.068033], [1.278031, 1.630413, 4.409208], [4.139047, 1.276627, 3.807764], [1.632051, 4.49655, 4.400898], [4.493067, 4.142764, 3.799454], [5.371132, -0.090684, 6.153329], [3.284123, 2.80212, 6.140628], [0.0, 0.0, -0.0], [2.884, 2.884, -0.0], [0.001549, 0.002588, 4.104331], [2.885549, 2.886588, 4.104331], [2.910499, -0.159083, 2.070807], [-0.031945, 2.730309, 2.06695], [2.860599, 0.16426, 6.137854], [0.035043, 3.042868, 6.141711]]}}], "superlattice": {"thicknesses_A": {"SrZr₀.₅Sn₀.₅O₃": 22.4, "SrZr₀.₇₅Sn₀.₂₅O₃": 26.7}, "atoms_held": [1, 3, 6, 8, 11, 14, 17, 20, 23, 26, 29, 31, 34, 36, 39, 42, 45, 48, 51, 53, 56, 59, 63, 66, 70, 73, 76, 79, 82, 85, 89, 92, 95, 98, 102, 105, 108, 111, 115, 118], "structure_before_relaxing_A": {"symbols": ["O", "O", "O", "O", "O", "O", "O", "O", "O", "O", "O", "O", "O", "O", "O", "O", "O", "O", "O", "O", "O", "O", "O", "O", "O", "O", "O", "O", "O", "O", "O", "O", "O", "Zr", "Zr", "Zr", "Sn", "Sn", "Sn", "Sn", "Sn", "Zr", "Zr", "Zr", "Sr", "Sr", "Sr", "Sr", "Sr", "Sr", "Sr", "Sr", "Sr", "Sr", "Sr", "O", "O", "O", "O", "O", "O", "O", "O", "O", "O", "O", "O", "O", "O", "O", "O", "O", "O", "O", "O", "O", "O", "O", "O", "O", "O", "O", "O", "O", "O", "O", "O", "O", "O", "O", "O", "O", "O", "O", "Zr", "Zr", "Zr", "Zr", "Zr", "Zr", "Zr", "Zr", "Zr", "Zr", "Sn", "Sn", "Sn", "Sr", "Sr", "Sr", "Sr", "Sr", "Sr", "Sr", "Sr", "Sr", "Sr", "Sr", "Sr", "Sr"], "cell": [[5.768, 0.0, 0.0], [0.0, 5.768, 0.0], [-0.008645, 0.016825, 49.098475]], "positions": [[1.262129, 1.64929, 48.808203], [1.263969, 1.632465, 7.862575], [1.257164, 1.632465, 16.015421], [4.125062, 1.267643, 8.438993], [4.118257, 1.267643, 16.591839], [1.627488, 4.517182, 48.812328], [1.629328, 4.500357, 7.8667], [1.622523, 4.500357, 16.019546], [4.490421, 4.135535, 8.443118], [4.483616, 4.135535, 16.595964], [0.38661, 0.079028, 2.051877], [0.379805, 0.079028, 10.204723], [0.373, 0.079028, 18.357569], [2.493987, 2.963028, 2.024547], [2.487182, 2.963028, 10.177393], [2.480377, 2.963028, 18.330239], [1.244465, 1.616357, 4.36257], [1.23766, 1.616357, 12.515416], [1.230855, 1.616357, 20.668262], [4.151371, 1.251535, 3.786151], [4.144566, 1.251535, 11.938997], [4.137761, 1.251535, 20.091843], [1.609824, 4.516465, 4.366695], [1.603019, 4.516465, 12.519541], [1.596214, 4.516465, 20.672387], [4.51673, 4.151643, 3.790277], [4.509925, 4.151643, 11.943123], [4.50312, 4.151643, 20.095969], [5.374585, 5.688972, 6.10097], [5.36778, 5.688972, 14.253816], [3.267208, 2.804972, 6.1283], [3.260403, 2.804972, 14.281146], [3.253598, 2.804972, 22.433992], [-0.0, -0.0, -0.0], [5.761195, 5.768, 8.152846], [5.75439, 5.768, 16.305692], [2.877195, 2.884, 8.152846], [2.87039, 2.884, 16.305692], [5.764598, 5.768, 4.076423], [5.757793, 5.768, 12.229269], [5.750988, 5.768, 20.382115], [2.880598, 2.884, 4.076423], [2.873793, 2.884, 12.229269], [2.866988, 2.884, 20.382115], [2.913039, 5.62171, 2.034009], [2.906234, 5.62171, 10.186855], [2.899429, 5.62171, 18.339701], [5.735559, 2.73771, 2.042415], [5.728754, 2.73771, 10.195261], [5.721949, 2.73771, 18.348107], [2.848156, 0.14629, 6.118838], [2.841351, 0.14629, 14.271684], [0.025637, 3.03029, 6.110432], [0.018832, 3.03029, 14.263278], [0.012027, 3.03029, 22.416124], [1.184542, 1.684113, 24.175978], [1.18764, 1.68929, 32.384639], [1.190738, 1.694467, 40.5933], [4.06829, 1.203946, 24.765017], [4.071388, 1.209123, 32.973678], [4.074486, 1.2143, 41.182339], [4.086229, 1.202652, 0.292525], [1.663832, 4.566642, 24.179967], [1.66693, 4.571819, 32.388628], [1.670028, 4.576996, 40.597289], [4.54758, 4.086475, 24.769006], [4.550678, 4.091652, 32.977667], [4.553776, 4.096829, 41.186328], [4.565519, 4.085181, 0.296514], [0.382027, 0.097155, 26.527824], [0.385125, 0.102332, 34.736485], [0.388223, 0.107509, 42.945146], [2.469036, 2.972351, 26.540525], [2.472134, 2.977528, 34.749186], [2.475232, 2.982705, 42.957847], [1.260092, 1.631707, 28.8817], [1.26319, 1.636884, 37.090361], [1.266288, 1.642061, 45.299022], [4.121108, 1.277921, 28.280256], [4.124206, 1.283098, 36.488917], [4.127304, 1.288275, 44.697578], [1.614112, 4.497844, 28.87339], [1.61721, 4.503021, 37.082051], [1.620308, 4.508198, 45.290712], [4.475128, 4.144058, 28.271946], [4.478226, 4.149235, 36.480607], [4.481324, 4.154412, 44.689268], [5.350095, 5.673433, 22.41716], [5.353193, 5.67861, 30.625821], [5.356291, 5.683787, 38.834482], [5.359389, 5.688964, 47.043143], [3.266184, 2.803414, 30.61312], [3.269282, 2.808591, 38.821781], [3.27238, 2.813768, 47.030442], [5.750061, 5.769294, 24.472492], [5.753159, 5.774471, 32.681153], [5.756257, 5.779648, 40.889814], [2.866061, 2.885294, 24.472492], [2.869159, 2.890471, 32.681153], [2.872257, 2.895648, 40.889814], [2.884, 2.884, -0.0], [5.75161, 5.771882, 28.576823], [5.754708, 5.777059, 36.785484], [5.757806, 5.782236, 44.994145], [2.86761, 2.887882, 28.576823], [2.870708, 2.893059, 36.785484], [2.873806, 2.898236, 44.994145], [2.89256, 5.610211, 26.543299], [2.895658, 5.615388, 34.75196], [2.898756, 5.620565, 42.960621], [5.718116, 2.731603, 26.539442], [5.721214, 2.73678, 34.748103], [5.724312, 2.741957, 42.956764], [2.839562, 0.160377, 22.401685], [2.84266, 0.165554, 30.610346], [2.845758, 0.170731, 38.819007], [2.848856, 0.175908, 47.027668], [0.017104, 3.044162, 30.614203], [0.020202, 3.049339, 38.822864], [0.0233, 3.054516, 47.031525]]}, "structure_after_relaxing_A": {"symbols": ["O", "O", "O", "O", "O", "O", "O", "O", "O", "O", "O", "O", "O", "O", "O", "O", "O", "O", "O", "O", "O", "O", "O", "O", "O", "O", "O", "O", "O", "O", "O", "O", "O", "Zr", "Zr", "Zr", "Sn", "Sn", "Sn", "Sn", "Sn", "Zr", "Zr", "Zr", "Sr", "Sr", "Sr", "Sr", "Sr", "Sr", "Sr", "Sr", "Sr", "Sr", "Sr", "O", "O", "O", "O", "O", "O", "O", "O", "O", "O", "O", "O", "O", "O", "O", "O", "O", "O", "O", "O", "O", "O", "O", "O", "O", "O", "O", "O", "O", "O", "O", "O", "O", "O", "O", "O", "O", "O", "O", "Zr", "Zr", "Zr", "Zr", "Zr", "Zr", "Zr", "Zr", "Zr", "Zr", "Sn", "Sn", "Sn", "Sr", "Sr", "Sr", "Sr", "Sr", "Sr", "Sr", "Sr", "Sr", "Sr", "Sr", "Sr", "Sr"], "cell": [[5.768, 0.0, 0.0], [0.0, 5.768, 0.0], [-0.008645, 0.016825, 49.098475]], "positions": [[1.19952, 1.690096, 48.789434], [1.263969, 1.632465, 7.862575], [1.257574, 1.631273, 16.012023], [4.125062, 1.267643, 8.438993], [4.119575, 1.268786, 16.590514], [1.672749, 4.579613, 48.782549], [1.629328, 4.500357, 7.8667], [1.621509, 4.499881, 16.015941], [4.490421, 4.135535, 8.443118], [4.482345, 4.136837, 16.595192], [0.397778, 0.083492, 2.054412], [0.379805, 0.079028, 10.204723], [0.376587, 0.078905, 18.357431], [2.487325, 2.975431, 2.031366], [2.487182, 2.963028, 10.177393], [2.475615, 2.962794, 18.324479], [1.249856, 1.611175, 4.370531], [1.23766, 1.616357, 12.515416], [1.233813, 1.61361, 20.674964], [4.156569, 1.255357, 3.783553], [4.144566, 1.251535, 11.938997], [4.140744, 1.256483, 20.07963], [1.607768, 4.512645, 4.37946], [1.603019, 4.516465, 12.519541], [1.590415, 4.51204, 20.677751], [4.513625, 4.153923, 3.786319], [4.509925, 4.151643, 11.943123], [4.496159, 4.158187, 20.08894], [5.371853, 5.687962, 6.101262], [5.36778, 5.688972, 14.253816], [3.271125, 2.804186, 6.133601], [3.260403, 2.804972, 14.281146], [3.26044, 2.791274, 22.429469], [-0.001415, -0.003471, -0.00564], [5.761195, 5.768, 8.152846], [5.75518, 5.767993, 16.305155], [2.877195, 2.884, 8.152846], [2.869495, 2.883854, 16.30381], [5.766868, 5.765316, 4.077404], [5.757793, 5.768, 12.229269], [5.748893, 5.77078, 20.382492], [2.880682, 2.883366, 4.083333], [2.873793, 2.884, 12.229269], [2.866415, 2.884646, 20.376654], [2.915103, 5.613297, 2.050156], [2.906234, 5.62171, 10.186855], [2.900698, 5.621507, 18.334373], [5.742126, 2.721735, 2.056063], [5.728754, 2.73771, 10.195261], [5.719174, 2.738093, 18.344253], [2.848397, 0.146241, 6.124343], [2.841351, 0.14629, 14.271684], [0.027001, 3.029977, 6.114587], [0.018832, 3.03029, 14.263278], [0.005418, 3.047336, 22.406769], [1.181296, 1.687242, 24.179867], [1.18764, 1.68929, 32.384639], [1.19163, 1.69275, 40.588771], [4.064964, 1.201648, 24.776059], [4.071388, 1.209123, 32.973678], [4.075799, 1.215968, 41.180958], [4.090006, 1.202877, 0.277378], [1.660051, 4.565348, 24.186499], [1.66693, 4.571819, 32.388628], [1.668204, 4.575629, 40.592629], [4.544251, 4.090849, 24.769452], [4.550678, 4.091652, 32.977667], [4.551215, 4.098463, 41.185161], [4.567106, 4.080665, 0.283393], [0.379512, 0.097862, 26.524088], [0.385125, 0.102332, 34.736485], [0.390351, 0.10741, 42.940769], [2.466991, 2.973269, 26.553211], [2.472134, 2.977528, 34.749186], [2.470438, 2.9822, 42.950803], [1.260462, 1.631223, 28.884572], [1.26319, 1.636884, 37.090361], [1.26646, 1.639151, 45.292126], [4.122099, 1.279426, 28.283794], [4.124206, 1.283098, 36.488917], [4.12841, 1.289638, 44.684552], [1.61377, 4.499435, 28.876989], [1.61721, 4.503021, 37.082051], [1.615285, 4.504874, 45.283113], [4.4753, 4.145264, 28.275115], [4.478226, 4.149235, 36.480607], [4.476981, 4.158082, 44.676887], [5.350175, 5.683455, 22.407058], [5.353002, 5.67881, 30.625897], [5.356291, 5.683787, 38.834482], [5.356773, 5.68801, 47.038662], [3.266991, 2.803823, 30.615336], [3.269282, 2.808591, 38.821781], [3.276834, 2.81146, 47.008717], [5.747455, 5.773228, 24.467694], [5.753159, 5.774471, 32.681153], [5.756199, 5.77927, 40.887871], [2.862994, 2.88431, 24.489058], [2.869159, 2.890471, 32.681153], [2.871314, 2.895312, 40.886265], [2.885131, 2.885911, -0.027142], [5.751781, 5.773082, 28.577311], [5.754708, 5.777059, 36.785484], [5.755597, 5.78199, 44.987484], [2.867722, 2.888861, 28.582848], [2.870708, 2.893059, 36.785484], [2.87193, 2.898149, 44.981457], [2.891161, 5.611124, 26.549784], [2.895658, 5.615388, 34.75196], [2.898275, 5.620141, 42.954115], [5.715965, 2.733827, 26.542001], [5.721214, 2.73678, 34.748103], [5.72203, 2.741137, 42.951343], [2.831642, 0.156465, 22.412704], [2.843012, 0.16586, 30.611891], [2.845758, 0.170731, 38.819007], [2.846141, 0.178049, 47.013596], [0.017467, 3.045132, 30.615083], [0.020202, 3.049339, 38.822864], [0.024134, 3.054517, 47.021651]]}}, "run_times": ["r²SCAN relaxation of a strained layer in the DFT code, 4 runs (20 atoms): 49 to 140 s each on 16 vCPUs (AMD EPYC, Intel Xeon).", "r²SCAN bands and permittivity of a strained layer in the DFT code, 2 runs (20 atoms): 128 to 144 s each on 16 vCPUs (Intel Xeon).", "r²SCAN, HSE06, dielectric-dependent hybrid and spin–orbit levels of a strained layer in the DFT code, 2 runs (20 atoms): 115 to 132 s each on 16 vCPUs (AMD EPYC).", "r²SCAN relaxation of the superlattice (120 atoms): 221 s on 16 vCPUs (Intel Xeon)."]}